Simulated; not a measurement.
{"formula": "CaNiO3", "space_group": "P6_3mc", "property": "point defect", "of": {"defect": "O vacancy"}, "method": {"name": "r²SCAN supercell at one k-point, searched from several starting structures in PBEsol, corrected for its size, and set against HSE06's band edges", "program": "VASP 6.6.1, with our DFT code for the band edges and the permittivity, and pydefect 0.10.1 for the correction", "known_error": "Seven anion vacancies' levels were 0.6 eV from measured ones on average; formation energies were 0.5 eV off for Schottky and Frenkel pairs, nearly all in halides, and a like calculation of neutral oxygen vacancies was 0.8 eV off."}, "notes": ["The host's Ni may turn high-spin beside a defect, which wasn't sought, so lower states may have been missed.", "The remaining notes are on the crystal's structure and ground state.", "The gap in r²SCAN is typically 20 to 30% too narrow, by our tests."], "caution": "Some of these results are doubtful; see the notes after them.", "values": {"stable_charges": null, "transition_levels": null, "formation_energy_with_fermi_level_at_valence_band_top_eV": null, "formation_energy_with_fermi_level_in_mid_gap_eV": null}, "structure": {"cell": {"a": 5.204, "c": 4.785}, "sites": [["Ca", "2b", "1/3", "2/3", 0], ["Ni", "2a", 0, 0, 0.1336], ["O", "6c", 0.1568, 0.8432, 0.3797]], "relaxed_in": "r²SCAN", "starting_structure": "a calculated one from the Materials Project"}, "ground_state": {"method": "r²SCAN", "program": "our DFT code", "energy_above_hull_meV_per_atom": 55, "magnetic_order": "none"}, "notes_on_the_results": {"notes": ["Charges from +2 to 0 were calculated, in a supercell of 80 atoms whose images lie 9.6 Å apart. There, at one mean-value k-point, away from Γ, VASP relaxed three defect structures with PBEsol, and then, with r²SCAN, the best at each charge that the defect held. A relaxation stops, often at its first step in the second functional, once it is predicted to gain under 4 meV more in the first or 8 meV in the second, and that gain is counted. One that runs out of steps may have up to 50 meV left. The size correction (after Kumagai and Oba) uses a static permittivity of 17 to 21 by axis.", "The band edges are HSE06's, by our DFT code, 2.9 eV apart. Aligned by the mean electrostatic potential, HSE06's valence-band top lies 0.84 eV below r²SCAN's, and its conduction-band bottom 0.53 eV above r²SCAN's, whose gap is 1.58 eV with the supercell's settings. Unless it is said below, a deep level stays put while those edges move, so its depth changes by that edge's shift.", "The defect's levels aren't settled, since at a charge of +2 and 0 the whole cell rearranged. Started from the same rearrangement, the perfect supercell falls by 4.07 eV in PBEsol, so at the search's rough settings the crystal itself isn't stable.", "These further numbers aren't settled. States at a charge of +2 and 0 aren't counted, since the whole cell rearranged. If they are counted, then by r²SCAN's own states, at +2 and 0, (+2/0) lies 1.09 eV above the valence-band top. A rearranged cell's energy may include the 4.07 eV that the perfect supercell gains too. The formation energy in mid-gap is then −2.07 eV, under the conditions of growth that favour the defect most.", "The remaining notes are on the crystal's structure and ground state.", "The crystal's relaxation moved far from the starting structure.", "The crystal lies 55 meV per atom above another structure of this formula, one from our own calculations in space group P6_322."]}, "run_times": {"this_property": ["Our DFT code, r²SCAN single point (10 atoms, 5×5×5 k-mesh): 6 s on 4 vCPUs (Intel Xeon).", "Our DFT code, HSE06 single point with band energies (10 atoms, 5×5×5 k-mesh, bands at 3 k-points): 29 s on 16 vCPUs (Intel Xeon).", "Our DFT code, r²SCAN single point with band energies (10 atoms, 6×6×6 k-mesh, bands at 4 k-points): 9 s on 4 vCPUs (Intel Xeon).", "Our DFT code, r²SCAN DFPT Γ-point phonons, permittivity and Born charges with their ground state (10 atoms, 150 k-points, further k-points of its own for the field's response): 45 s on 16 vCPUs (Intel Xeon).", "pydefect, finite-size charge corrections, 2 runs: 2 s each on 4 vCPUs.", "Its runs, timed or not, include those on the perfect crystal, and any on an element, but not those behind its hull of competing phases."]}}